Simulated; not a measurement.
{"material": "amorphous SiO₂/largely crystalline HfO₂ with an oxide layer of 75% Ca and 25% Sr", "family": "dipole layers between amorphous silica and largely crystalline hafnia", "design": {"dopant": "Sr", "codopant": "Ca", "share": 75}, "added_cations_1e14_per_cm2": {"Ca": 5.44, "Sr": 1.81}, "method": "Learned potentials made this structure. NEP89 quenched the two films, and PET-MAD relaxed them, and then, with every mass set to 25 u, melted the middle of the stack at 5000 K, held it at 3200 K for 4.5 ps, cooled it to 1400 K in 9 ps and then to 100 K, and relaxed it. r²SCAN at 500 eV (PAW, Γ point, dipole correction) then relaxed it for up to 12 steps, towards 0.12 eV/Å. Atoms tagged 0 stayed where the potentials put them, and those tagged 2 moved as one body. The undoped stacks' and crystalline oxides' values were calculated beforehand in the DFT code, with the same PAW files. A threshold shift is the vacuum step of a blank, which is the same stack with a layer of HfO₂, less this stack's.", "check_against_measurements": "This method missed its check: for six elements, differences between mean shifts were 0.32 V off, where 0.25 was allowed and predicting no change gives 0.44. That supports a large change's direction, and not its size. The other quantities are unchecked. No measured shift was compared for Ca. Measured with Sr alone, in other stacks: the most negative of five caps of unknown dose (Kirsch et al., Applied Physics Letters, 2008), whose shifts were 0.25 to 0.6 V in size (Sivasubramani et al., VLSI Symposium 2007).", "limits": "There is no silicon channel, gate metal or fixed charge, and the layer was put at the interface by hand. The potentials have no explicit long-range electrostatics. PET-MAD's energies favour large dipoles more than r²SCAN's do, so it probably exaggerates differences between layers. The slab's free faces can set its gap. The melt's height is fixed by an assumed volume for each oxide, which the added thickness mostly repeats.", "note": "This is one small glass. Its step scatters from glass to glass by 0.6 to 1.2 V, depending on the layer, so only the mean of many is a prediction. A state's shares are as the DFT code divides it among the atoms, and another division would give other shares.", "zero_of_the_shifts": "The blank only adds HfO₂ to HfO₂, which should shift nothing, yet its vacuum step lies 0.26 ± 0.05 V from that of the stack with no layer, for an unknown cause. So the zero of these shifts is unsure by about that much, and those from the blank were mostly more negative than the measured ones.", "threshold_shift_of_all_cells_V": {"mean": -0.994, "standard_error": 0.088, "cells": 128, "mean_from_the_stack_with_no_layer": -0.729}, "r2SCAN": {"vacuum_step_hafnia_less_silica_eV": -0.37, "slab_gap_eV": 4.251, "highest_filled_state_shares": {"O": 0.93, "Si": 0.0, "Hf": 0.04, "Sr": 0.0, "Ca": 0.02}, "lowest_empty_state_shares": {"O": 0.43, "Si": 0.01, "Hf": 0.55, "Sr": 0.0, "Ca": 0.01}, "threshold_shift_V": -1.253, "largest_force_left_eV_per_angstrom": 0.085, "dopants": {"Ca": {"effective_coordination_number": 4.81, "oxygen_bond_angstrom": 2.335, "share_of_its_oxygens_on_Si": 0.26, "share_of_its_oxygens_on_Hf": 0.74}, "Sr": {"effective_coordination_number": 4.62, "oxygen_bond_angstrom": 2.477, "share_of_its_oxygens_on_Si": 0.62, "share_of_its_oxygens_on_Hf": 0.38}}, "Si_O_Si_bridges": 45, "oxygens_on_one_Si": 6, "O_O_bonds": 0}, "structure_from_the_learned_potentials": {"cell_angstrom": [10.5, 10.5, 29.0], "elements": "O Si O Si O O O Si Si Si Si O O O O O O O Si O O O O O O O O Si Si O O O Si Si Si Si O O O O O Si O Si Si O O Si O O O Si Si Si O O Si O O O O O O O O O O Si Si O O Si O O O O Hf O Hf O Hf O O O O O O O Hf O O O O Hf O Hf Hf Hf Hf Hf O O O O O O O O Hf Hf O O O O O O O O Hf Hf O O Hf O Hf O O Hf O Hf O Hf O O Hf O Hf O Hf Hf O Hf O O Sr Ca O Sr Ca O O O O Ca Ca Ca Ca O O O", "tags": "1110001101110111100011001101110100101100111100011110000000010000010000011221121111111212211212212211222212111121112221121222222221121121221211221111111111111111", "positions_angstrom": [[8.812, 5.445, 12.254], [3.832, 0.968, 12.079], [6.572, 2.387, 10.215], [8.991, 2.382, 6.53], [5.299, 9.043, 7.429], [9.316, 6.219, 5.444], [2.814, 3.983, 12.63], [8.813, 0.642, 11.801], [4.609, 7.704, 8.012], [1.72, 4.172, 11.54], [6.471, 2.524, 11.855], [1.66, 10.234, 10.152], [9.418, 9.768, 7.792], [10.37, 0.885, 12.21], [7.166, 5.579, 10.128], [3.787, 6.908, 12.134], [3.947, 5.526, 9.8], [3.86, 3.095, 8.318], [1.38, 1.75, 6.889], [6.755, 5.609, 5.437], [4.475, 10.068, 11.795], [4.644, 7.845, 9.632], [10.026, 8.776, 5.443], [5.055, 3.831, 6.178], [6.468, 4.133, 12.156], [8.682, 0.885, 10.161], [8.08, 2.36, 7.884], [3.584, 6.942, 10.574], [10.088, 5.092, 11.337], [1.007, 5.769, 11.801], [10.437, 7.407, 7.642], [7.806, 1.807, 12.455], [5.292, 5.45, 6.11], [2.692, 6.386, 6.461], [2.629, 0.854, 9.556], [8.342, 5.941, 9.07], [6.642, 6.76, 12.528], [9.713, 5.492, 9.808], [0.071, 2.704, 6.803], [8.96, 0.892, 5.826], [2.009, 4.025, 9.932], [1.018, 0.157, 13.123], [2.148, 7.639, 10.248], [1.206, 8.84, 10.746], [9.948, 10.167, 6.294], [8.339, 5.241, 7.629], [8.464, 3.611, 5.611], [7.546, 1.532, 9.203], [8.281, 9.708, 12.262], [0.481, 0.117, 14.616], [5.089, 1.986, 12.573], [4.161, 2.634, 6.796], [5.199, 0.071, 7.944], [8.218, 5.172, 6.01], [0.951, 0.298, 6.291], [2.693, 2.35, 6.124], [10.4, 7.28, 6.011], [2.547, 5.174, 7.554], [3.906, 0.121, 8.923], [10.238, 8.56, 10.107], [8.208, 7.57, 8.911], [5.4, 6.366, 7.477], [3.919, 6.022, 5.427], [6.625, 0.3, 8.652], [1.715, 1.569, 8.453], [3.18, 1.741, 10.778], [4.995, 1.237, 6.818], [9.597, 8.398, 8.642], [3.162, 4.442, 8.882], [3.12, 7.67, 7.355], [1.366, 6.71, 5.61], [7.249, 5.517, 11.767], [5.639, 3.974, 14.937], [1.862, 9.668, 23.569], [1.863, 6.17, 23.573], [0.086, 6.708, 14.942], [4.42, 4.278, 19.373], [1.86, 2.668, 23.569], [4.315, 8.159, 16.228], [7.589, 8.646, 19.012], [4.151, 0.783, 19.385], [3.144, 2.564, 19.409], [2.885, 2.161, 16.554], [5.496, 6.01, 19.944], [8.04, 5.934, 15.796], [4.267, 4.42, 21.56], [2.6, 8.586, 15.453], [9.516, 4.426, 21.558], [3.012, 7.919, 23.145], [5.827, 4.183, 17.824], [0.007, 9.629, 19.847], [9.52, 7.918, 21.56], [6.224, 7.737, 17.23], [3.009, 0.919, 23.142], [6.788, 0.921, 21.756], [9.856, 6.152, 16.631], [0.426, 9.668, 22.04], [5.677, 6.17, 22.044], [5.634, 7.831, 19.196], [9.326, 7.801, 19.39], [9.513, 0.925, 21.557], [1.542, 4.42, 21.755], [9.553, 9.672, 23.508], [9.551, 2.673, 23.509], [8.61, 5.979, 18.633], [9.555, 6.17, 23.515], [0.16, 4.466, 17.544], [8.262, 9.59, 15.787], [6.96, 9.735, 17.152], [9.746, 4.521, 19.416], [6.792, 4.422, 21.754], [0.303, 6.264, 19.995], [2.714, 10.26, 18.618], [5.334, 9.662, 19.97], [4.263, 0.92, 21.559], [7.114, 6.17, 23.572], [4.304, 9.671, 23.517], [3.896, 7.774, 18.188], [6.928, 2.367, 18.206], [8.258, 0.921, 23.141], [8.2, 0.592, 18.253], [4.304, 6.168, 23.513], [8.263, 7.919, 23.143], [1.547, 7.92, 21.753], [3.009, 4.418, 23.143], [7.11, 2.672, 23.57], [6.794, 7.919, 21.755], [5.673, 2.671, 22.043], [7.113, 9.669, 23.57], [9.845, 1.064, 19.276], [5.53, 0.894, 17.899], [5.675, 9.669, 22.044], [0.474, 2.778, 19.857], [7.288, 2.172, 16.295], [0.424, 2.67, 22.04], [4.778, 6.485, 15.258], [8.261, 4.421, 23.143], [1.538, 0.919, 21.753], [1.853, 3.058, 17.929], [0.426, 6.171, 22.044], [5.617, 2.623, 19.924], [6.178, 5.317, 16.153], [4.269, 7.926, 21.562], [4.3, 2.67, 23.512], [8.543, 7.904, 14.034], [1.916, 0.083, 16.415], [0.149, 3.575, 11.55], [6.29, 8.825, 11.178], [4.609, 5.103, 13.296], [1.126, 9.081, 12.392], [2.525, 0.827, 13.099], [5.325, 9.841, 15.866], [2.93, 4.764, 18.205], [1.94, 8.189, 19.13], [1.904, 7.275, 13.744], [9.232, 1.11, 15.788], [5.046, 1.872, 15.595], [10.428, 7.768, 17.728], [0.324, 1.41, 17.57], [8.531, 2.909, 19.272]]}, "structure_after_r2SCAN": {"cell_angstrom": [10.5, 10.5, 29.0], "elements": "O Si O Si O O O Si Si Si Si O O O O O O O Si O O O O O O O O Si Si O O O Si Si Si Si O O O O O Si O Si Si O O Si O O O Si Si Si O O Si O O O O O O O O O O Si Si O O Si O O O O Hf O Hf O Hf O O O O O O O Hf O O O O Hf O Hf Hf Hf Hf Hf O O O O O O O O Hf Hf O O O O O O O O Hf Hf O O Hf O Hf O O Hf O Hf O Hf O O Hf O Hf O Hf Hf O Hf O O Sr Ca O Sr Ca O O O O Ca Ca Ca Ca O O O", "tags": "1110001101110111100011001101110100101100111100011110000000010000010000011221121111111212211212212211222212111121112221121222222221121121221211221111111111111111", "positions_angstrom": [[8.829, 5.389, 12.226], [3.792, 0.953, 12.062], [6.575, 2.352, 10.195], [8.991, 2.382, 6.53], [5.299, 9.043, 7.429], [9.316, 6.219, 5.444], [2.785, 3.896, 12.615], [8.818, 0.556, 11.751], [4.609, 7.704, 8.012], [1.706, 4.118, 11.521], [6.48, 2.453, 11.83], [1.667, 10.17, 10.088], [9.418, 9.768, 7.792], [10.368, 0.798, 12.191], [7.169, 5.563, 10.124], [3.859, 6.84, 12.103], [3.993, 5.494, 9.778], [3.86, 3.095, 8.318], [1.38, 1.75, 6.889], [6.755, 5.609, 5.437], [4.409, 10.045, 11.775], [4.665, 7.829, 9.631], [10.026, 8.776, 5.443], [5.055, 3.831, 6.178], [6.507, 4.056, 12.118], [8.719, 0.879, 10.125], [8.08, 2.36, 7.884], [3.621, 6.897, 10.552], [10.096, 5.043, 11.302], [1.014, 5.708, 11.768], [10.437, 7.407, 7.642], [7.786, 1.691, 12.423], [5.292, 5.45, 6.11], [2.692, 6.386, 6.461], [2.616, 0.828, 9.543], [8.342, 5.941, 9.07], [6.658, 6.658, 12.573], [9.718, 5.477, 9.786], [0.071, 2.704, 6.803], [8.96, 0.892, 5.826], [2.011, 4.021, 9.916], [1.024, 0.046, 13.07], [2.178, 7.566, 10.216], [1.241, 8.776, 10.697], [9.948, 10.167, 6.294], [8.339, 5.241, 7.629], [8.464, 3.611, 5.611], [7.561, 1.512, 9.191], [8.301, 9.605, 12.156], [0.521, -0.121, 14.555], [5.076, 1.947, 12.533], [4.161, 2.634, 6.796], [5.199, 0.071, 7.944], [8.218, 5.172, 6.01], [0.951, 0.298, 6.291], [2.693, 2.35, 6.124], [10.4, 7.28, 6.011], [2.547, 5.174, 7.554], [3.906, 0.121, 8.923], [10.263, 8.509, 10.093], [8.208, 7.57, 8.911], [5.4, 6.366, 7.477], [3.919, 6.022, 5.427], [6.625, 0.3, 8.652], [1.715, 1.569, 8.453], [3.129, 1.724, 10.771], [4.995, 1.237, 6.818], [9.597, 8.398, 8.642], [3.162, 4.442, 8.882], [3.12, 7.67, 7.355], [1.366, 6.71, 5.61], [7.262, 5.452, 11.76], [5.787, 3.814, 14.803], [2.049, 9.389, 23.362], [2.05, 5.891, 23.366], [0.206, 6.479, 14.774], [4.595, 4.013, 19.19], [2.047, 2.388, 23.362], [4.424, 7.936, 16.092], [7.764, 8.352, 18.792], [4.342, 0.514, 19.191], [3.335, 2.293, 19.182], [3.049, 1.964, 16.34], [5.681, 5.731, 19.744], [8.172, 5.723, 15.613], [4.454, 4.141, 21.353], [2.708, 8.395, 15.348], [9.703, 4.146, 21.351], [3.199, 7.639, 22.938], [5.991, 3.933, 17.645], [0.17, 9.352, 19.627], [9.707, 7.638, 21.353], [6.353, 7.447, 17.031], [3.196, 0.639, 22.935], [6.974, 0.641, 21.549], [9.994, 5.872, 16.453], [0.613, 9.389, 21.833], [5.864, 5.89, 21.837], [5.801, 7.552, 19.025], [9.498, 7.528, 19.196], [9.7, 0.645, 21.35], [1.729, 4.141, 21.548], [9.74, 9.393, 23.301], [9.738, 2.393, 23.302], [8.778, 5.693, 18.439], [9.742, 5.89, 23.308], [0.325, 4.189, 17.338], [8.361, 9.381, 15.624], [7.083, 9.476, 17.003], [9.922, 4.244, 19.226], [6.978, 4.142, 21.547], [0.479, 5.989, 19.783], [2.912, 9.993, 18.408], [5.536, 9.404, 19.752], [4.45, 0.64, 21.352], [7.301, 5.89, 23.365], [4.491, 9.392, 23.31], [4.059, 7.507, 18.042], [7.102, 2.128, 18.027], [8.445, 0.641, 22.934], [8.368, 0.344, 18.042], [4.491, 5.888, 23.306], [8.45, 7.64, 22.937], [1.734, 7.64, 21.546], [3.196, 4.138, 22.936], [7.297, 2.392, 23.364], [6.981, 7.639, 21.548], [5.86, 2.392, 21.836], [7.3, 9.389, 23.363], [10.012, 0.801, 19.089], [5.705, 0.661, 17.684], [5.862, 9.389, 21.837], [0.663, 2.514, 19.654], [7.457, 2.011, 16.115], [0.611, 2.391, 21.833], [4.803, 6.236, 15.154], [8.448, 4.141, 22.936], [1.725, 0.64, 21.546], [2.027, 2.829, 17.743], [0.613, 5.892, 21.837], [5.8, 2.35, 19.725], [6.307, 5.152, 16.031], [4.456, 7.646, 21.355], [4.487, 2.39, 23.305], [8.709, 7.73, 13.929], [2.077, -0.11, 16.248], [0.141, 3.519, 11.503], [6.206, 8.717, 11.37], [4.621, 4.936, 13.272], [1.175, 8.999, 12.331], [2.493, 0.787, 13.075], [5.461, 9.588, 15.689], [3.092, 4.539, 18.053], [2.081, 7.905, 18.905], [1.997, 7.14, 13.669], [9.355, 0.902, 15.717], [5.228, 1.692, 15.441], [10.571, 7.492, 17.518], [0.502, 1.162, 17.403], [8.713, 2.628, 19.098]]}, "run_times": ["melt and quench of 2 cells with the learned potential PET-MAD, 64 runs (160 atoms): 1,913 to 5,039 s each on 4 vCPUs (AMD EPYC, Intel Xeon).", "r²SCAN relaxation, 128 runs (160 atoms): 140 to 830 s each on 16 vCPUs (AMD EPYC, Intel Xeon).", "HSE06 single point, 4 runs (160 atoms): 437 to 638 s each on 16 vCPUs (AMD EPYC)."]}